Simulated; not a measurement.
{"material": "amorphous Hf₇₁La₂₃Al₆ oxynitride with 36% N", "nominal_atomic_percent": {"Al": 2.33, "Hf": 27.6, "La": 8.94, "N": 22.0, "O": 39.12}, "how_its_cells_were_made": "The learned potential PET-MAD-S 1.6 cooled 6 melts of about 100 atoms (starting temperature 4400 to 4500 K) at 96 to 290 K/ps, with its pressure corrected to DFT's, to 45% of their starting temperature, and then to 300 K in a few ps. VASP, in r²SCAN+rVV10 without spin, then relaxed each glass's atoms and volume at 0 K. Springs kept the hot anions from pairing. So fast a quench leaves more disorder than a real glass has, and the composition may really crystallise or unmix.", "cells": 6, "density": {"method": "The volume that VASP's r²SCAN+rVV10 gave after the learned potential's quench.", "known_error": "It was 4% from the measured density (root mean square) in 45 oxide glasses and dense films.", "g_per_cm3": 8.55}, "thermal_conductivity": {"method": "Calculated by the harmonic theory of Allen and Feldman, in r²SCAN+rVV10 without spin, by our plane-wave PAW DFT code. That relaxed each cell's atoms again at its volume, to 0.003 eV/Å, and found its force constants by perturbation theory, at 500 eV and Γ. They were interpolated to 4×4×4 wavevectors, with the long-ranged forces of the Born charges. A mode's diffusivity sums its couplings to the others by the heat flux, and we gave that sum's delta function a Gaussian's standard deviation of 1 to 1.1 meV, which is four spacings of the lower half of the modes. The modes have Bose–Einstein statistics, and the structure is frozen at every temperature. Anharmonicity, the long free paths of sound waves, any electrons' heat and a film's interfaces are left out.", "known_error": "It usually reads low, and it failed its check on films. For about 55 bulk oxide glasses at room temperature, it gave a median 0.8 of the measured value, and 0.65 to 1.1 for eight in ten. About a quarter of those were measured as diffusivities, which we multiplied by our own heat capacities. For 19 oxide and nitride films the median was 0.8 too, but that range was 0.5 to 1.6, and it predicted the changes between one laboratory's films no better than assuming none. In–Zn and In–Ga–Zn oxides read 0.45 to 0.75, and no oxide of Hf or Zr could be checked. Other temperatures are nearly unchecked, and the cold values can be much lower still, as Si₃N₄'s was at 100 K.", "numerical_tests": "In tests on three to fourteen oxide cells each, other k-points, a higher cutoff or HSE06 moved the value at 300 K by under 2%. Twice the atoms moved Al₂O₃'s by 2%, and SiO₂'s by −1 ± 8%. VASP's force constants, with our own sum, agreed within 3% in two cells.", "at_300_k_w_per_m_k": 0.749, "its_standard_error_over_the_cells": 0.008, "by_cell_at_300_k_w_per_m_k": {"1": 0.728, "2": 0.752, "3": 0.726, "4": 0.774, "5": 0.754, "6": 0.761}, "thermal_diffusivity_at_300_k_mm2_per_s": 0.326, "by_temperature_w_per_m_k": {"100 K": 0.392, "150 K": 0.524, "200 K": 0.624, "250 K": 0.697, "300 K": 0.749, "400 K": 0.814, "500 K": 0.851, "600 K": 0.873}}, "minimum_thermal_conductivity": {"method": "Cahill and Pohl's formula, for comparison, with the speeds of sound from Voigt's averages of VASP's r²SCAN+rVV10 elastic constants. For those a learned potential proposed how the ions follow a strain.", "known_error": "For about 75 oxides and nitrides, the value at 300 K was a median 1.0 times the measured one, and 0.7 to 1.6 for eight in ten. Such cells' Young's moduli average about a fifth under the measured ones, so the speeds are probably a tenth low.", "longitudinal_and_transverse_speeds_km_per_s": [4.69, 2.42], "at_300_k_w_per_m_k": 0.83, "at_high_temperature_w_per_m_k": 0.92}, "thermodynamics": {"method": "Our harmonic sums over the same r²SCAN+rVV10 modes of our DFT code, at constant volume.", "known_error": "They weren't checked against measurements. They leave out anharmonicity, expansion, the glass transition and the configurational entropy.", "heat_capacity_j_per_g_k": {"100 K": 0.123, "150 K": 0.175, "200 K": 0.216, "250 K": 0.246, "300 K": 0.269, "400 K": 0.297, "500 K": 0.313, "600 K": 0.323}, "vibrational_entropy_at_300_k_j_per_k_and_mole_of_atoms": 21.9, "zero_point_energy_mev_per_atom": 64.5}, "vibrations": {"method": "Our sums over the same harmonic r²SCAN+rVV10 modes and Allen–Feldman diffusivities of our DFT code, with the cells pooled. A participation ratio is 1 where all atoms share a mode's energy equally.", "known_error": "They weren't checked against measurements. In four cells of various glasses, VASP's wavenumbers agreed within about 5 cm⁻¹ (root mean square). So small a cell describes the lowest band poorly, and overstates a localised mode's participation ratio.", "columns": ["per cent of the modes", "their mean diffusivity in mm²/s", "per cent of the conductivity at 300 K", "their mean participation ratio at Γ", "per cent of the infrared intensity at Γ, by the Born charges of every cell"], "by_wavenumber_per_cm": {"0 to 50": [2.4, 0.68, 6.5, 0.16, 0.2], "50 to 100": [10.2, 0.45, 17.9, 0.25, 1.1], "100 to 150": [11.9, 0.371, 17.0, 0.27, 2.1], "150 to 200": [9.6, 0.309, 11.2, 0.31, 3.6], "200 to 250": [7.4, 0.213, 5.7, 0.31, 6.0], "250 to 300": [5.9, 0.238, 4.9, 0.3, 10.5], "300 to 350": [6.4, 0.291, 6.0, 0.29, 13.3], "350 to 400": [6.6, 0.313, 6.3, 0.29, 14.4], "400 to 450": [6.6, 0.311, 5.8, 0.29, 12.2], "450 to 500": [6.7, 0.294, 5.1, 0.29, 8.9], "500 to 550": [6.3, 0.289, 4.4, 0.28, 8.1], "550 to 600": [5.1, 0.3, 3.4, 0.27, 7.2], "600 to 650": [3.9, 0.285, 2.2, 0.24, 5.0], "650 to 700": [3.2, 0.283, 1.6, 0.2, 2.1], "700 to 750": [3.2, 0.232, 1.2, 0.19, 2.0], "750 to 800": [2.6, 0.156, 0.6, 0.12, 1.6], "800 to 850": [1.8, 0.091, 0.2, 0.07, 1.3], "850 to 900": [0.3, 0.048, 0.0, 0.04, 0.3]}}, "dielectric_response": {"method": "Perturbation theory in r²SCAN+rVV10 by our DFT code, on a shifted 2×2×2 mesh, with the ions' part from the harmonic modes at Γ. One soft mode can dominate that part in a cell, so these are medians over every cell.", "known_error": "These weren't themselves checked against measurements. In 356 oxide cells both constants were a median 2% above those of a method in VASP, whose static constant erred by about 25% against measured oxides. That one was 1.6 to 1.8 times too high for five of nine films with much La or Zr, and only 0.4 to 0.6 of the four highest measured constants, those of Nb₂O₅, SrTa₂O₆, LaLuO₃ and a bismuth borate.", "electronic_dielectric_constant": 5.26, "static_dielectric_constant": 23.8, "mean_born_charges_e": {"Al": 2.85, "Hf": 4.68, "La": 4.27, "N": -3.22, "O": -2.65}}, "notes_on_the_results": {"remarks": ["1 of the 6 melts showed Bragg peaks at first, and ended amorphous only when cooled again, faster."]}, "run_times": ["r²SCAN+rVV10 relaxation, perturbation theory with a field and Allen–Feldman sums in our DFT code, 6 runs (98 to 103 atoms): 955 to 1,330 s each on 16 vCPUs (AMD EPYC)."]}